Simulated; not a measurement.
{"formula": "C26H38Cl2N2O4Ru2", "space_group": "P-1", "property": "Mössbauer parameters", "of": {"nucleus": "99Ru"}, "method": {"name": "r²SCAN+rVV10", "program": "dft", "known_error": "In our tests its isomer shifts missed 11 measured ones by 0.06 mm/s on average, of a range of 1.9."}, "notes": ["The parameters are for atoms at rest. Velocities are for the γ ray of 89.4 keV. The coupling is eQVzz, for the excited level's tabulated quadrupole moment Q of +231 mb (Stone, IAEA, INDC(NDS)-0833, 2021).", "The isomer shift is against Ru metal, from the density at the nucleus by a straight line that is fitted to the measured shifts of 11 sites. Four of those are complex ions, which we calculated in salts of our own choice. We haven't compared this nucleus's calculated couplings with measured ones.", "The remaining notes are on the crystal's structure and ground state.", "In a crystal of molecules, the gap in r²SCAN+rVV10 was typically 35 to 45% narrower than by G₀W₀ in our tests."], "values": {"sites": {"Ru": {"isomer_shift_mm_per_s": -0.57, "quadrupole_coupling_mm_per_s": 0.56, "Vzz_1e21_V_per_m2": 7.23, "asymmetry": 0.71, "Vzz_axis": "at 53° to its shortest bond (to N)"}}}, "structure": {"cell": {"a": 8.332, "b": 9.388, "c": 10.225, "alpha": 71.55, "beta": 71.08, "gamma": 64.92}, "sites": [["N", "2i", 0.0521, 0.4818, 0.0492], ["H", "2i", 0.0374, 0.4615, 0.3547], ["H", "2i", 0.043, 0.0898, 0.315], ["H", "2i", 0.1115, 0.9821, 0.0854], ["H", "2i", 0.1199, 0.1241, 0.4413], ["H", "2i", 0.194, 0.029, 0.8111], ["H", "2i", 0.2133, 0.9322, 0.3988], ["H", "2i", 0.253, 0.5306, 0.5396], ["H", "2i", 0.2393, 0.4981, 0.7229], ["H", "2i", 0.3044, 0.2915, 0.4348], ["H", "2i", 0.3488, 0.4714, 0.2439], ["H", "2i", 0.3561, 0.0424, 0.1547], ["H", "2i", 0.3715, 0.1979, 0.732], ["H", "2i", 0.3778, 0.0949, 0.5366], ["H", "2i", 0.423, 0.0927, 0.2774], ["H", "2i", 0.4515, 0.4329, 0.6065], ["H", "2i", 0.4303, 0.8262, -0.0075], ["H", "2i", 0.4967, 0.7555, 0.1563], ["H", "2i", 0.4709, 0.3835, 0.9407], ["H", "2i", 0.521, 0.21, 0.4741], ["Ru", "2i", 0.0671, 0.6812, 0.0863], ["C", "2i", 0.0523, 0.5771, 0.3063], ["C", "2i", 0.0777, 0.1367, 0.7885], ["C", "2i", 0.0971, 0.8702, 0.1502], ["C", "2i", 0.1052, 0.2829, 0.7077], ["C", "2i", 0.1396, 0.3263, 0.0836], ["C", "2i", 0.1618, 0.0615, 0.3554], ["C", "2i", 0.2306, 0.5814, 0.2429], ["C", "2i", 0.2537, 0.7279, 0.1635], ["C", "2i", 0.2962, 0.2827, 0.6512], ["C", "2i", 0.3076, 0.1092, 0.2385], ["C", "2i", 0.3093, 0.4457, 0.6294], ["C", "2i", 0.3805, 0.2153, 0.5164], ["C", "2i", 0.438, 0.7316, 0.0876], ["O", "2i", 0.1359, 0.2226, 0.0299], ["O", "2i", 0.2408, 0.2796, 0.1784], ["Cl", "2i", 0.2633, 0.7048, 0.8504]], "relaxed_in": "r²SCAN+rVV10", "starting_structure": "a measured one from the Crystallography Open Database"}, "ground_state": {"method": "r²SCAN+rVV10", "program": "dft", "energy_above_hull_meV_per_atom": 161, "magnetic_order": "none"}, "notes_on_the_results": {"notes": ["By Löwdin's projections, Ru's d orbitals hold 6.84 electrons, and dxy + dx²−y² − (dxz + dyz)/2 − dz² is +0.41, with z along the axis of Vzz. These counts move charge from anions to cations, so they compare only between sites with like neighbours, and to about 0.03 electron. A positive imbalance makes Vzz more positive, but uneven p orbitals, which aren't counted, often outweigh it."]}, "run_times": {"this_property": ["r²SCAN+rVV10 single point with electric field gradients (74 atoms, 60 k-points): 31 s on 16 vCPUs (AMD EPYC).", "r²SCAN+rVV10 single point (74 atoms, 60 k-points): 38 s on 16 vCPUs (AMD EPYC).", "Together these used 18 vCPU-minutes."]}}